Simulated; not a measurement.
{"formula": "Rb2NaAlF6", "space_group": "Fm-3m", "property": "shifts of the vibrations at Γ with pressure", "method": {"name": "harmonic modes at Γ, from force constants by perturbation theory in r²SCAN, in cells with 2% less and more volume, with the shape and atoms relaxed", "program": "The DFT code, with our own scripts for the modes and their slopes", "known_error": "In our tests on 14 insulators without moments, half of 62 measured slopes, all under 10 cm⁻¹ per GPa, were met within 0.4, and nine in ten within 1.1."}, "notes": ["A Grüneisen parameter is −d ln ν/d ln V, and a slope is that times the frequency over the bulk modulus, both at zero pressure and 0 K.", "In our tests, two codes' Grüneisen parameters differed by up to 0.15 for lines above 170 cm⁻¹, and mostly by up to 0.4 for those from 90 to 150, and none under 90 was compared. For a line near 90 cm⁻¹ that pressure softens fast, they were −5.9 and −4.4.", "Polar modes are taken at their transverse frequencies.", "The remaining notes are on the crystal's structure and ground state.", "The gap of a halide in r²SCAN is typically 25 to 35% too narrow, by our tests."], "structure": {"cell": {"a": 8.271}, "sites": [["Rb", "8c", 0.25, 0.25, 0.25], ["Na", "4a", 0, 0, 0], ["Al", "4b", 0.5, 0.5, 0.5], ["F", "24e", 0.2794, 0, 0]], "relaxed_in": "r²SCAN", "starting_structure": "a calculated one from the Materials Project"}, "values": {"highest_mode_slope_cm-1_per_GPa": 8.1, "highest_mode_gruneisen_parameter": 0.72, "least_gruneisen_parameter_of_modes_from_50_cm-1": 0.51, "modes": [{"frequency_cm-1": 103, "symmetry": "T2g", "allowed_in": "Raman", "gruneisen_parameter": 1.9, "slope_cm-1_per_GPa": 3.9, "kinetic_energy_and_motion": "Rb 100%"}, {"frequency_cm-1": 119, "symmetry": "T1g", "allowed_in": "neither Raman nor infrared", "gruneisen_parameter": 2.0, "slope_cm-1_per_GPa": 4.7, "kinetic_energy_and_motion": "F 100%; turns AlF₆ groups"}, {"frequency_cm-1": 131, "symmetry": "T1u", "allowed_in": "infrared", "gruneisen_parameter": 2.4, "slope_cm-1_per_GPa": 6.3, "kinetic_energy_and_motion": "Rb 49%, F 36%"}, {"frequency_cm-1": 206, "symmetry": "T1u", "allowed_in": "infrared", "gruneisen_parameter": 2.72, "slope_cm-1_per_GPa": 11.1, "kinetic_energy_and_motion": "Na 84%, F 15%"}, {"frequency_cm-1": 223, "symmetry": "T2u", "allowed_in": "neither Raman nor infrared", "gruneisen_parameter": 0.85, "slope_cm-1_per_GPa": 3.8, "kinetic_energy_and_motion": "F 100%; bends AlF₆ groups"}, {"frequency_cm-1": 319, "symmetry": "T2g", "allowed_in": "Raman", "gruneisen_parameter": 0.55, "slope_cm-1_per_GPa": 3.5, "kinetic_energy_and_motion": "F 100%; bends AlF₆ groups"}, {"frequency_cm-1": 369, "symmetry": "Eg", "allowed_in": "Raman", "gruneisen_parameter": 1.24, "slope_cm-1_per_GPa": 9.1, "kinetic_energy_and_motion": "F 100%; stretches Al–F antisymmetrically"}, {"frequency_cm-1": 382, "symmetry": "T1u", "allowed_in": "infrared", "gruneisen_parameter": 0.51, "slope_cm-1_per_GPa": 3.9, "kinetic_energy_and_motion": "F 77%, Al 21%; bends AlF₆ groups"}, {"frequency_cm-1": 532, "symmetry": "A1g", "allowed_in": "Raman", "gruneisen_parameter": 0.7, "slope_cm-1_per_GPa": 7.3, "kinetic_energy_and_motion": "F 100%; stretches Al–F symmetrically"}, {"frequency_cm-1": 561, "symmetry": "T1u", "allowed_in": "infrared", "gruneisen_parameter": 0.72, "slope_cm-1_per_GPa": 8.1, "kinetic_energy_and_motion": "Al 62%, F 38%; stretches Al–F antisymmetrically"}], "bulk_modulus_GPa": 50}, "ground_state": {"method": "r²SCAN", "program": "dft", "energy_above_hull_meV_per_atom": 0, "magnetic_order": "none"}, "notes_on_the_results": {"notes": ["A separate calculation of its harmonic spectrum, by frozen waves, found no imaginary mode at its own wavevectors."]}, "run_times": {"this_property": ["r²SCAN relaxation in a fixed cell, 3 runs (10 atoms, 7×7×7 k-mesh, 3 steps): 6 to 20 s each on 4 vCPUs, summing to 40 s.", "r²SCAN DFPT Γ-point phonons with their ground state, 3 runs (10 atoms, 4×4×4 k-mesh): 30 to 51 s each on 4 vCPUs (Intel Xeon), summing to 1.9 min.", "Together these used 10 vCPU-minutes."]}}